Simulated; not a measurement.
{"material": "amorphous Nb₅₀Hf₂₅La₂₅ oxide", "nominal_atomic_percent": {"Hf": 8.0, "La": 8.0, "Nb": 16.0, "O": 68.0}, "how_its_cells_were_made": "The learned potential PET-MAD-S 1.6 cooled 6 melts of about 100 atoms (starting temperature 4300 to 4500 K) at 94 to 99 K/ps, with its pressure corrected to DFT's, to 45% of their starting temperature, and then to 300 K in a few ps. VASP, in r²SCAN+rVV10 without spin, then relaxed each glass's atoms and volume at 0 K. Springs kept the hot anions from pairing. So fast a quench leaves more disorder than a real glass has, and the composition may really crystallise or unmix.", "cell": "Number 2 of 6. One cell's values scatter about the glass's.", "atoms_in_the_cell": {"Hf": 8, "La": 8, "Nb": 16, "O": 68}, "structure": {"method": "A learned potential's quench, last relaxed in r²SCAN+rVV10 by our DFT code.", "cubic_cell_side_angstrom": 11.03, "positions_angstrom": {"Hf": [[7.8, 8.56, 5.01], [2.1, 5.22, 10.52], [5.86, 0.73, 9.2], [6.07, 8.6, 7.68], [3.88, 8.41, 4.87], [6.98, 1.0, 1.12], [9.12, 3.21, 3.52], [3.86, 6.36, 2.25]], "La": [[2.84, 4.31, 5.05], [2.1, 1.45, 10.99], [9.92, 10.44, 2.33], [5.93, 5.38, 10.52], [0.18, 7.28, 4.88], [9.63, 0.92, 9.75], [0.76, 8.81, 10.54], [8.58, 6.63, 2.24]], "Nb": [[0.29, 3.37, 7.85], [5.3, 0.36, 4.27], [9.9, 9.1, 7.52], [3.1, 10.58, 7.86], [1.46, 10.57, 5.19], [4.97, 8.82, 10.72], [2.68, 9.78, 2.3], [7.03, 5.51, 5.16], [0.29, 4.71, 1.91], [3.1, 7.0, 7.84], [3.86, 3.43, 8.51], [5.39, 3.64, 2.87], [9.47, 5.92, 9.62], [8.11, 8.68, 10.53], [7.6, 3.23, 8.17], [8.37, 0.63, 6.05]], "O": [[2.18, 0.67, 6.61], [4.17, 5.57, 8.36], [1.99, 6.3, 6.57], [9.73, 0.09, 7.32], [8.07, 6.57, 10.97], [3.5, 10.55, 4.36], [10.99, 6.35, 2.77], [1.99, 4.1, 8.69], [9.56, 9.7, 9.45], [6.26, 7.51, 9.4], [7.16, 3.7, 3.63], [5.75, 9.37, 4.96], [2.69, 9.17, 6.63], [9.31, 8.36, 3.62], [3.24, 6.57, 4.21], [8.95, 7.54, 8.83], [0.02, 9.62, 5.84], [6.98, 7.01, 6.41], [4.11, 8.42, 2.75], [2.04, 10.54, 9.34], [5.76, 3.35, 8.93], [4.39, 7.07, 0.29], [8.49, 10.52, 4.59], [2.13, 6.98, 9.52], [0.89, 3.32, 6.17], [0.43, 8.43, 8.12], [3.94, 3.23, 6.74], [4.11, 8.77, 8.9], [8.15, 4.48, 9.56], [6.56, 8.62, 0.73], [5.8, 2.7, 1.35], [5.68, 5.42, 1.92], [3.55, 4.32, 2.81], [7.33, 1.34, 7.77], [9.4, 7.78, 6.2], [6.12, 0.03, 2.7], [1.07, 3.68, 0.42], [10.9, 6.02, 10.83], [7.36, 1.75, 10.24], [8.59, 1.66, 2.26], [6.5, 0.99, 5.49], [0.27, 3.6, 3.38], [9.15, 2.09, 5.21], [3.82, 1.51, 8.99], [7.34, 4.25, 6.72], [2.09, 5.95, 1.36], [4.55, 7.58, 6.64], [0.64, 1.94, 9.01], [9.45, 2.79, 7.99], [10.52, 5.13, 8.27], [6.72, 9.85, 9.35], [2.85, 0.52, 1.94], [6.95, 7.01, 3.9], [9.54, 8.45, 0.72], [5.32, 4.87, 4.79], [5.3, 0.02, 10.99], [8.87, 5.19, 4.48], [9.46, 4.37, 1.71], [0.14, 0.28, 0.33], [5.02, 10.67, 7.58], [8.24, 10.58, 0.5], [7.7, 9.57, 6.89], [0.68, 0.4, 3.83], [0.99, 9.23, 1.83], [1.88, 8.87, 4.17], [3.76, 4.14, 10.55], [3.23, 9.34, 0.46], [4.63, 2.13, 3.92]]}}, "density": {"method": "The volume that VASP's r²SCAN+rVV10 gave after the learned potential's quench.", "known_error": "It was 4% from the measured density (root mean square) in 45 oxide glasses and dense films.", "g_per_cm3": 6.33}, "thermal_conductivity": {"method": "Calculated by the harmonic theory of Allen and Feldman, in r²SCAN+rVV10 without spin, by our plane-wave PAW DFT code. That relaxed the cell's atoms again at its volume, to 0.003 eV/Å, and found its force constants by perturbation theory, at 500 eV and Γ. They were interpolated to 4×4×4 wavevectors, with the long-ranged forces of the Born charges. A mode's diffusivity sums its couplings to the others by the heat flux, and we gave that sum's delta function a Gaussian's standard deviation of 1.1 meV, which is four spacings of the lower half of the modes. The modes have Bose–Einstein statistics, and the structure is frozen at every temperature. Anharmonicity, the long free paths of sound waves, any electrons' heat and a film's interfaces are left out.", "known_error": "It usually reads low, and it failed its check on films. For about 55 bulk oxide glasses at room temperature, it gave a median 0.8 of the measured value, and 0.65 to 1.1 for eight in ten. About a quarter of those were measured as diffusivities, which we multiplied by our own heat capacities. For 19 oxide and nitride films the median was 0.8 too, but that range was 0.5 to 1.6, and it predicted the changes between one laboratory's films no better than assuming none. In–Zn and In–Ga–Zn oxides read 0.45 to 0.75, and no oxide of Hf or Zr could be checked. Other temperatures are nearly unchecked, and the cold values can be much lower still, as Si₃N₄'s was at 100 K.", "at_300_k_w_per_m_k": 0.773, "along_x_y_and_z_at_300_k_w_per_m_k": [0.788, 0.725, 0.805], "by_temperature_w_per_m_k": {"100 K": 0.387, "150 K": 0.532, "200 K": 0.639, "250 K": 0.717, "300 K": 0.773, "400 K": 0.843, "500 K": 0.883, "600 K": 0.907}}, "dielectric_response": {"method": "Perturbation theory in r²SCAN+rVV10 by our DFT code, on a shifted 2×2×2 mesh, with the ions' part from the harmonic modes at Γ. One soft mode can dominate that part in a cell.", "known_error": "These weren't themselves checked against measurements. In 356 oxide cells both constants were a median 2% above those of a method in VASP, whose static constant erred by about 25% against measured oxides. That one was 1.6 to 1.8 times too high for five of nine films with much La or Zr, and only 0.4 to 0.6 of the four highest measured constants, those of Nb₂O₅, SrTa₂O₆, LaLuO₃ and a bismuth borate.", "electronic_dielectric_constant": 4.6, "static_dielectric_constant": 26.2, "mean_born_charges_e": {"Hf": 5.06, "La": 4.42, "Nb": 5.8, "O": -2.48}}, "run_times": ["r²SCAN+rVV10 relaxation, perturbation theory with a field and Allen–Feldman sums in our DFT code (100 atoms): 600 s on 16 vCPUs (AMD EPYC)."]}